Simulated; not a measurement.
{"formula": "MnPd9Ga2", "space_group": "P4/mmm", "property": "magnetic ground state among collinear orders", "method": {"name": "r²SCAN", "program": "dft", "known_error": "On metals of V to Ni other than oxides and halides in our tests, it told rightly whether a magnet has a net moment or is an antiferromagnet in 82 of 96, made strong magnets' net moments 14% too large on average, and gave moments to 13 of 22 that have no magnetic order. Its competing phases and elements may have used any of our builds. Put on one zero, their energies agreed within 0.13 meV per atom in nine of ten, but about one magnetic run in fifty ended in another state."}, "notes": ["The moments are spins alone, and a site's is that within a sphere whose radius is about 0.4 of its atom's shortest bond.", "A label such as Pd1 counts that element's sites, in the structure's order.", "Plain r²SCAN's moments in the antiferromagnetic metals that we tested were about right where the measured ones are large, but 1 to 2 μB too high where those are about 2 μB or less. Plain r²SCAN also gives moments, small or large, to many metals that have no magnetic order."], "caution": "Some of these results are doubtful; see the notes after them.", "structure": {"cell": {"a": 3.924, "c": 11.457}, "sites": [["Mn", "1a", 0, 0, 0], ["Pd", "1c", 0.5, 0.5, 0], ["Pd", "2e", 0, 0.5, 0.5], ["Pd", "2h", 0.5, 0.5, 0.3335], ["Pd", "4i", 0, 0.5, 0.1686], ["Ga", "2g", 0, 0, 0.3354]], "relaxed_in": "r²SCAN", "starting_structure": "a calculated one from the Alexandria database"}, "values": {"magnetic_order": "antiferromagnetic", "kind_of_order_is_decided_in_this_method": false, "net_moment_μB_per_formula_unit": 0.0, "site_moments_μB": {"Mn": [4.1, -4.1], "Pd1": [0.16, -0.16], "Pd4": [0.08, -0.08]}, "list_of_orders": [{"order": "the ground state's order (spins opposed in none of the Mn–Mn pairs at 3.92 Å and all at 11.46 Å)", "energy_meV_per_magnetic_atom": -10.5}, {"order": "parallel spins", "energy_meV_per_magnetic_atom": 0}, {"order": "spins opposed in half of the Mn–Mn pairs at 3.92 Å and none at 11.46 Å", "energy_meV_per_magnetic_atom": 67}, {"order": "spins opposed in half of the Mn–Mn pairs at 3.92 Å and all at 11.46 Å", "energy_meV_per_magnetic_atom": 71}, {"order": "spins opposed in all of the Mn–Mn pairs at 3.92 Å and none at 11.46 Å", "energy_meV_per_magnetic_atom": 78}]}, "ground_state": {"method": "r²SCAN", "program": "dft", "energy_above_hull_meV_per_atom": 40}, "notes_on_the_results": {"notes": ["By their coarse meshes of k-points, the list's energies can be several meV off.", "The magnetic order is undecided, since the lowest states are too close to rank with confidence. One of them has a net moment of 4.3 μB per formula unit, and the values are for another. Spins are parallel out to 11.10 Å, and opposed in all of the Mn–Mn pairs at 11.46 Å and in none at 11.77 Å. The spins form alternating (001) layers, 11.5 Å apart.", "This is the lowest state found from six collinear starts. The list's distances and energies, per Mn, are from rougher runs with fewer k-points, on the structure relaxed from parallel spins. With the full k-points, and relaxed only where that promised a gain, this state lies 3.9 meV per Mn below parallel spins. Relaxing this order promised next to no gain, so its structure is the one to which the parallel start relaxed. The list leaves out further states, from +91 up."]}}